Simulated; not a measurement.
{"formula": "Ag6AuF12", "space_group": "P-1", "property": "effective masses", "method": {"name": "r²SCAN without spin–orbit coupling or phonons, as the bare bands' conductivity masses, averaged over each edge's carriers at 300 K", "program": "The DFT code and BoltzTraP2 26.3.1", "known_error": "Our tests don't cover masses that fail their checks, or that are from a gap under 0.1 eV."}, "notes": ["Carrier masses, by BoltzTraP2 on the DFT code's bands in r²SCAN without spin–orbit coupling, whose gap is 0.07 eV. They are averaged over the carriers in all of a band edge's valleys at 300 K, with one relaxation time. Below, k is in the reciprocal axes of the conventional cell. The figures in these notes are only a guide, and aren't given as values.", "The remaining notes are on the crystal's structure and ground state.", "r²SCAN can choose the wrong magnetic order, or give one to a crystal that really has none."], "caution": "Some of these results are doubtful; see the notes after them.", "structure": {"cell": {"a": 6.541, "b": 6.545, "c": 7.154, "alpha": 100.49, "beta": 102.78, "gamma": 97.16}, "sites": [["Ag", "2i", 0.1374, 0.3074, 0.5998], ["Ag", "2i", 0.311, 0.599, 0.1407], ["Ag", "2i", 0.3984, 0.8429, 0.6719], ["Au", "1a", 0, 0, 0], ["F", "2i", 0.0509, 0.8984, 0.6465], ["F", "2i", 0.0541, 0.2914, 0.9715], ["F", "2i", 0.1485, 0.5881, 0.3813], ["F", "2i", 0.305, 0.9887, 0.0739], ["F", "2i", 0.3421, 0.5429, 0.8291], ["F", "2i", 0.4165, 0.1925, 0.5821]], "relaxed_in": "r²SCAN", "starting_structure": "a calculated one from the Alexandria database"}, "values": {"electron_mass_mₑ": null, "hole_mass_mₑ": null}, "ground_state": {"method": "r²SCAN", "program": "dft", "energy_above_hull_meV_per_atom": 38, "magnetic_order": "ferromagnetic", "kind_of_order_is_decided_in_this_method": false}, "notes_on_the_results": {"notes": ["Electrons, whose edge lies at a point near k = (0.03, 0.55, −0.29): 3.72 mₑ at 11° from [1−1−1], 8.86 at 25° from [111] and 36.7 at 21° from [01−1], with a harmonic mean of 7.34. Their density-of-states mass, that of one band with both spins which would hold as many carriers as all their valleys do, is 5.87 mₑ. At the edge's own wavevector, the next band of its spin lies 1.37 eV higher. Among the states within 0.1 eV of the edge, that vertical distance falls to about 1.18 eV. The other spin's edge lies about 0.50 eV higher.", "Holes, whose edge lies at the zone-boundary point k = (0.5, 0, 0): 4.26 mₑ at 24° from [1−1−1], 7.63 at 12° from [110] and 22.4 at 11° from [1−11], with a harmonic mean of 7.31. Their density-of-states mass, that of one band with both spins which would hold as many carriers as all their valleys do, is 7.69 mₑ. At the edge's own wavevector, the next band of its spin lies 0.12 eV lower. Among the states within 0.1 eV of the edge, that vertical distance falls to about 0.01 eV. The other spin's edge lies about 0.10 eV lower.", "With a gap under 0.1 eV the masses are unsure, since a slight error in the levels could close it, or change a light mass greatly.", "The remaining notes are on the crystal's structure and ground state.", "The magnetic order is undecided, since the lowest states are too close to rank with confidence.", "Without a U, the gap in r²SCAN of a compound with moments on an open d shell can be several times too narrow."]}, "run_times": {"this_property": ["r²SCAN single point with band energies, 6 runs (19 atoms, 336 k-points, spin-polarised): from 57 s (bands at 1 k-point) to 1.8 min (bands at 281 k-points) on 16 vCPUs (AMD EPYC), summing to 7.9 min.", "BoltzTraP2, band interpolation and Boltzmann transport (19 atoms, 12 bands, 466 irreducible k-points): 11 s on 4 vCPUs (Intel Xeon).", "Together these used 2.1 vCPU-hours."]}}